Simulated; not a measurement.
{"molecule": "Ga(iPr)", "what": "The cross section and rate for the ionisation of isopropylgallium by electrons, with its polarisability, in the gas", "formula": "C3H7Ga", "ligands": {"iPr": "isopropyl"}, "about": "Each species is calculated as one molecule in vacuum, in its lowest form found. Molecules are chosen to fill series, and some have never been made.", "series": ["The ions of M(iPr), in the gas", "The ions of GaX, in the gas", "The ions of GaMeₙ(iPr), in the gas", "The ions of Ga(iPr)ₙ, in the gas"], "method": {"structure": "The lowest form found of the neutral, a singlet, from starts that the learned potential OrbMol-v2 proposed. It was relaxed in ωB97X-D3(BJ), in PySCF.", "cross_section": "The binary-encounter-Bethe (BEB) model of Kim and Rudd (Phys. Rev. A 50, 3954), a formula with no fitted constant, on the binding and kinetic energies of Hartree–Fock orbitals from PySCF 2.15.1. Those are in def2-TZVP. The level with the largest share (98%) of the orbital that ωB97X-D3(BJ)'s ion lacks is moved to ωB97M-V's vertical ionisation energy, as is any that lies above that, and the others keep Hartree–Fock's energies, which are often too deep. The rates depend strongly on those levels, so they're rougher than the peak. It's the total over all the ions that a collision gives, but leaves out excitation followed by autoionisation. Orbitals of like energies are listed together. Atoms beyond Ne have that basis uncontracted, and SBKJC core potentials, after Huo and Kim (Chem. Phys. Lett. 319, 576). Ionisation from those cores is left out.", "on_G₀W₀'s_levels": "The same sum, on ωB97X-D3(BJ)'s orbitals in that basis, with their binding energies from PySCF's G₀W₀ (density-fitted, by analytic continuation), and with no level moved. Each estimates a band of the photoelectron spectrum, without spin–orbit coupling, though beyond about 20 eV a real band often breaks up into satellites. Levels that DFT puts deeper than 40 eV only keep DFT's energies, and are marked so. A level's make-up is Löwdin's, in the free atoms' orbitals.", "dipole_and_polarisability": "ωB97M-V without its VV10 term, in PySCF, with all electrons in x2c-TZVPPall and diffuse functions. The polarisability is the electronic part alone, from the dipole in small static fields."}, "checks_against_measurements": ["On 13 measured peak cross sections of main-group molecules (etchants, CO2 and halides of Si, Ga, Ge and Sn), BEB on Hartree–Fock's levels is off by a mean of 1.54 Å² (20.6%), and it misses the limits that were set beforehand (20% in values, 50% in their differences, and 85% of those with the right sign). Its mean signed error is -9.8%, and its largest is 3.71 Å². Its differences between related molecules are 38% off, and 10 of the 11 that are clearly not zero have the right sign. On those 13, BEB on G₀W₀'s levels is off by 22.7%, and misses the limits too. On 7 more (alcohols, oxides of nitrogen and C2H2), which are too few to judge, the two are off by 12.5% and 20.6%, or 16.1% and 19.5% with a rough value for SiMe4.", "The rates, and the cross sections away from the peak, aren't checked.", "On 240 measured photoelectron bands up to 20 eV, of 50 small closed-shell molecules with no metal (matched in order), G₀W₀ is off by a mean of 0.24 eV (1.6%) and at most 1.0 eV, which passes the limit of 3% that was set beforehand. On 58 measured first bands of closed shells, many with heavy atoms, G₀W₀ is off by a mean of 0.15 eV (1.3%) and at most 0.5 eV, which passes the limit of 3% that was set beforehand. Radicals' aren't checked.", "On 16 measured polarisabilities (of hydrides, halides, three metallocenes and OsO4), ωB97M-V is off by a mean of 0.31 Å³ (3.6%), which passes the limit of 6% that was set beforehand, as do its trends. It had no case like this one, so this counts as unchecked."], "vertical_ionisation_energy_eV": {"ωB97M-V": 7.36, "PBE0-D3(BJ)": 7.23, "r²SCAN-D4": 7.21, "B2GP-PLYP-D3(BJ)": 7.31, "CCSD(T)": 7.45}, "Hartree–Fock_orbitals_[binding_eV,kinetic_eV,electrons]": [[7.4, 25.8, 2, "moved to the ionisation energy"], [12.1, 25.0, 2], [12.8, 30.1, 2], [12.8, 34.1, 2], [14.4, 26.8, 2], [15.0, 27.8, 2], [16.2, 24.6, 2], [16.6, 23.8, 2], [21.1, 34.6, 2], [25.2, 35.1, 2], [28.2, 40.9, 2], [31.3, 350.9, 10], [122.5, 166.7, 6], [178.5, 88.7, 2], [305.0, 435.9, 6]], "BEB_cross_section_Å²": {"8 eV": 0.202, "10 eV": 0.842, "12 eV": 1.39, "15 eV": 2.65, "20 eV": 5.25, "30 eV": 8.77, "50 eV": 11.5, "70 eV": 12.0, "100 eV": 11.5, "200 eV": 9.06, "500 eV": 5.41, "1000 eV": 3.35}, "its_peak": {"eV": 69, "Å²": 12.0}, "BEB_rate_coefficient_for_Maxwellian_electrons_m³_per_s": {"kT = 2 eV": {"value": 8.9e-16, "with_the_methods'_highest_and_lowest_ionisation_energies": [8.3e-16, 9.7e-16]}, "kT = 3 eV": {"value": 4.6e-15, "with_the_methods'_highest_and_lowest_ionisation_energies": [4.4e-15, 4.9e-15]}, "kT = 5 eV": {"value": 2.2e-14, "with_the_methods'_highest_and_lowest_ionisation_energies": [2.1e-14, 2.3e-14]}, "kT = 10 eV": {"value": 9.4e-14, "with_the_methods'_highest_and_lowest_ionisation_energies": [9.3e-14, 9.6e-14]}}, "on_G₀W₀'s_levels": {"G₀W₀_levels_[binding_eV,kinetic_eV,electrons,make-up]": [[7.4, 29.7, 2, "35% C 2p, 31% Ga 4p"], [11.9, 28.0, 4, "43% C 2p, 28% H 1s"], [12.0, 34.7, 2, "76% C 2p, 21% H 1s"], [13.6, 27.5, 2, "59% C 2p, 38% H 1s"], [14.0, 28.7, 2, "68% C 2p, 28% H 1s"], [15.1, 25.3, 2, "66% C 2p, 26% H 1s"], [15.4, 24.3, 2, "66% C 2p, 23% H 1s"], [18.8, 36.8, 2, "32% C 2s, 31% H 1s"], [22.2, 37.4, 2, "48% C 2s, 35% H 1s"], [24.8, 213.6, 2, "55% Ga 3d, 27% C 2s"], [25.2, 172.1, 2, "44% Ga 3d, 36% C 2s"], [25.8, 354.2, 8, "100% Ga 3d"], [104.6, 165.7, 6, "100% Ga 3p", "DFT's"], [155.5, 87.9, 2, "100% Ga 3s", "DFT's"], [279.0, 435.5, 6, "99% C 1s", "DFT's"]], "BEB_cross_section_Å²": {"8 eV": 0.157, "10 eV": 0.731, "12 eV": 1.25, "15 eV": 2.79, "20 eV": 5.71, "30 eV": 9.57, "50 eV": 12.4, "70 eV": 12.9, "100 eV": 12.4, "200 eV": 9.79, "500 eV": 5.9, "1000 eV": 3.66}, "its_peak": {"eV": 68, "Å²": 12.9}, "BEB_rate_coefficient_for_Maxwellian_electrons_m³_per_s": {"kT = 2 eV": 8.2e-16, "kT = 3 eV": 4.6e-15, "kT = 5 eV": 2.3e-14, "kT = 10 eV": 1e-13}, "agreement": "Its first level, at 7.43 eV, is 1% above ωB97M-V's vertical ionisation energy. Its peak is 8% above that on Hartree–Fock's levels, and its rate at kT = 3 eV is 1% below theirs."}, "in_ωB97M-V": {"dipole_moment_D": 0.56, "mean_polarisability_Å³": 11.8}, "atoms_in_ωB97X-D3(BJ)_Å": "Ga 0.000 0.000 0.000; C -2.903 -0.182 -0.016; C -1.822 0.866 -0.295; C -1.945 2.061 0.657; H -3.914 0.242 -0.072; H -2.800 -0.608 0.991; H -2.861 -1.017 -0.724; H -1.920 1.218 -1.330; H -1.788 1.760 1.701; H -2.939 2.524 0.612; H -1.212 2.843 0.433", "run_times": ["ωB97X-D3(BJ) relaxations of a neutral species, with its vibrations, and its single points in four functionals and with spin–orbit coupling, and its ions at that structure, its Hartree–Fock orbitals and its dipole in small fields, in PySCF (11 atoms): 526 s on 4 vCPUs (AMD EPYC).", "ωB97X-D3(BJ) single points of a neutral and its cation, with the neutral's Hartree–Fock orbitals and G0W0 levels, in PySCF (11 atoms): 59 s on 4 vCPUs (AMD EPYC)."]}